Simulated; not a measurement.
{"formula": "CeScS3", "space_group": "Pnma", "property": "magnetic ordering temperature, exchange couplings and magnons", "method": {"name": "r²SCAN fit to collinear orders' energies, with a classical Monte Carlo", "program": "The DFT code and UppASD 6.0.2", "known_error": "Our tests had too few crystals with such spins to give its error."}, "notes": ["These values belong to the calculated collinear order, which may well not be the real one, and another order would have others.", "The couplings are from the energies of collinear orders, with the relaxed crystal held. 20 runs were made, in cells of up to 40 atoms. The k-meshes have 24 to 54 points.", "The Curie–Weiss temperature is much rougher than an ordering temperature, and can have the wrong sign where couplings compete.", "With the same couplings, quantum spins S would have mean-field and Curie–Weiss temperatures (S + 1)/S times as large as these classical ones.", "The remaining notes are on the crystal's structure and ground state.", "r²SCAN leaves the 4f electron of trivalent Ce at the Fermi level, which can make an insulator a metal. A partly filled 4f shell has several states in r²SCAN, and a calculation can end in one that is up to 0.1 eV per atom above the lowest.", "r²SCAN can choose the wrong magnetic order, or give one to a crystal that really has none."], "caution": "Some of these results are doubtful; see the notes after them.", "structure": {"cell": {"a": 7.184, "b": 9.58, "c": 6.533}, "sites": [["Ce", "4c", 0.0964, 0.25, 0.4659], ["Sc", "4a", 0, 0, 0], ["S", "4c", 0.4636, 0.25, 0.6245], ["S", "8d", 0.188, 0.5605, 0.6796]], "relaxed_in": "r²SCAN", "starting_structure": "a calculated one from the Materials Project"}, "values": {"neel_temperature_K": null}, "ground_state": {"method": "r²SCAN", "program": "dft", "energy_above_hull_meV_per_atom": 0, "magnetic_order": "antiferromagnetic", "kind_of_order_is_decided_in_this_method": false}, "notes_on_the_results": {"notes": ["The fit is too poor for any of the figures below to be given as a value. Such a misfit comes from couplings of more than two spins, from orbitals that are filled differently in different orders, or from longer couplings than could be fitted.", "They are fitted to E = −Σ J e·e over pairs of unit vectors, so a positive J favours parallel spins. There are 7 couplings, out to 7.5 Å, which take in those of longer bonds. Of the couplings, 5 are too small to tell from none, and taken as none. The fit misses the energies by 2.8 meV per spin, where those energies span 16 meV per spin. The spins are Ce 1.0 μB, by the orders' net moments. Spin–orbit coupling is left out, and the functional describes the f moments of Ce badly, so what follows may be far from the truth.", "The chief couplings in meV, each with the first atom's number of such neighbours and how their spins lie: Ce–Ce +2.17 (2 at 5.01 Å, opposed), −1.71 (2 at 7.53 Å, opposed).", "All of one atom's couplings add up to: Ce −0.92 meV. In such a sum each counts as positive where it favours this order. In the model, parallel spins lie 0.92 meV per spin below this order, with the structure held.", "Cooled in UppASD, the model ends in a spiral or canted state, 4.3 meV per spin below this order. In that state the Ce–Ce pairs at 5.01 Å that are opposed in this order have a mean cosine of +1.00. The gain is under twice what the fit misses its own energies by, so it doesn't show which state is really lower.", "In a classical Monte Carlo (UppASD) the cooled state orders at 13 K, against 30 K in mean field. That state isn't the collinear order that was calculated. In one direction its order has next to no stiffness, since its layers or chains are hardly coupled or since couplings cancel, and a lone layer or chain of such spins never quite orders. So the Monte Carlo's figure is only an estimate: the temperature at which the order spreads across the finite sample that was simulated, or across one of its layers. Whether and where the real crystal orders would depend on its anisotropy and on quantum fluctuations, which are left out. The Curie–Weiss temperature is +3.6 K.", "The remaining notes are on the crystal's structure and ground state.", "The magnetic order is undecided, since the lowest states are too close to rank with confidence.", "The gap depends on the order: in r²SCAN and on the same k-points, another state, with a net moment of 0.5 μB per formula unit, has a gap that is 0.12 eV narrower.", "Beside the open 4f shell of trivalent Ce, the gap in r²SCAN usually opens at the 4f levels, and one of this size was typically a third of HSE06's in our tests."]}, "run_times": {"this_property": ["r²SCAN single point, 20 runs (spin-polarised): from 50 s (20 atoms, 54 k-points) to 5.8 min (40 atoms, 3×3×3 k-mesh) on 16 vCPUs (AMD EPYC), summing to 49 min.", "UppASD, classical Heisenberg Monte Carlo temperature scan with the model's ground state (4 spins and 8 couplings per cell, supercells of some thousands of spins): 1.8 min on 16 vCPUs (AMD EPYC).", "Together these used 14 vCPU-hours."]}}